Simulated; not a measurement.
{"formula": "Cu2In2Te3S", "space_group": "C2", "property": "point defect", "of": {"defect": "In on Cu's site"}, "method": {"name": "HSE06 supercell at one k-point, with the atoms held where r²SCAN+rVV10 left them after a search in PBEsol, and corrected for its size", "program": "VASP 6.6.1, with our DFT code for the band gap and the permittivities, and pydefect 0.10.1 for the correction", "known_error": "This sort of defect wasn't checked systematically, but donors' levels deeper than 0.1 eV were 0.3 eV from measured ones on average, and anion vacancies' 0.5 eV."}, "notes": ["Charges from +2 to 0 were calculated, in a supercell of 48 atoms whose images lie 11.3 Å apart. There, at one mean-value k-point, away from Γ, VASP relaxed twelve defect structures with PBEsol, and then, with r²SCAN+rVV10, the best at each charge that the defect held. A relaxation stops, often at its first step in the second functional, once it is predicted to gain under 4 meV more in the first or 8 meV in the second, and that gain is counted. One that runs out of steps may have up to 50 meV left. The size correction (after Kumagai and Oba) uses a static permittivity of 12.5 to 13.7 by axis, from our DFT code's perturbation theory with r²SCAN. That functional gives this crystal a direct gap of only 0.45 eV, so the permittivity is a rough one, from a coarse k-mesh that avoids the points of high symmetry.", "Only the nearest neighbours are listed, so longer bonds may be left out.", "The remaining notes are on the crystal's structure and ground state.", "r²SCAN+rVV10 puts Cu's and Ag's filled d levels too high, so such a compound's gap is typically 0.6 to 1.1 eV too narrow, and can close.", "With spin–orbit coupling a gap in r²SCAN+rVV10 is usually too narrow, so it needn't be nearer the real one than the gap without."], "caution": "Some of these results are doubtful; see the notes after them.", "values": {"host_band_gap_eV": 0.99, "stable_charges": [2, 0], "further_charges_may_be_stable": true, "transition_levels": [{"charges": "+2/0", "above_valence_band_eV": 0.84, "below_conduction_band_eV": 0.15}]}, "structure": {"cell": {"a": 13.473, "b": 6.014, "c": 6.04, "beta": 116.6}, "sites": [["Cu", "4c", 0.1131, 0, 0.8351], ["In", "4c", 0.1203, 0.4564, 0.3844], ["Te", "2a", 0, 0.759, 0], ["Te", "4c", 0.2492, 0.7257, 0.7884], ["S", "2b", 0, 0.2036, 0.5]], "relaxed_in": "r²SCAN+rVV10", "starting_structure": "a calculated one from the Open Quantum Materials Database"}, "ground_state": {"method": "r²SCAN+rVV10", "program": "our DFT code", "energy_above_hull_meV_per_atom": 20, "magnetic_order": "none"}, "notes_on_the_results": {"notes": ["VASP then ran HSE06 on three of the defect's structures and on the perfect cell, with the atoms held. Those are the states that were stable in r²SCAN or might become so, and the hybrid hasn't tested any other charge. The valence-band top is the perfect cell's highest level, moved by r²SCAN's step from its k-point to the true top, and the gap of 1.0 eV is HSE06's by our DFT code. These values leave out spin–orbit coupling, which narrows the ground state's gap by 0.12 eV.", "As the Fermi level rises through the gap, the defect's charge goes from +2 to 0. (+2/0) lies 0.84 eV above the valence-band top and 0.15 eV below the conduction-band bottom. It takes more than one electron at once (negative U), and there the charge +1 lies 0.12 eV higher by a hydrogen-like estimate. No negative state was found to be stable in the gap.", "Counting from the valence-band top, the study from r²SCAN+rVV10's energies, in the same gap, has (+2/0) at 0.81 eV.", "At a charge of +2, it has 1 S at 2.52 Å and 3 Te at 2.79 Å, where Cu had 1 S at 2.27 Å and 3 Te at 2.57 to 2.60 Å. At a charge of 0, it has 1 S at 2.65 Å, 1 Cu at 2.82 Å and 2 Te at 2.99 to 3.01 Å, where Cu had 1 S at 2.27 Å and 3 Te at 2.57 to 2.60 Å (of which 1 Te is now 3.87 Å away), and lies 1.5 Å off the site.", "No run was made at a negative charge, since the search stops where PBEsol shows no level of the defect's own for more electrons, so such a state isn't ruled out."]}, "run_times": {"this_property": ["Our DFT code, r²SCAN single point, 2 runs (8 atoms): 14 s (50 k-points) and 20 s (200 k-points) on 4 vCPUs.", "Our DFT code, r²SCAN single point with band energies, 3 runs (8 atoms): from 10 s (5×5×5 k-mesh, bands at 4 k-points) to 40 s (96 k-points, bands at 194 k-points) on 4 vCPUs, summing to 67 s.", "Our DFT code, HSE06 single point with band energies (8 atoms, 75 k-points, bands at 1 k-point): 2.0 min on 16 vCPUs (Intel Xeon).", "Our DFT code, HSE06 single point (8 atoms, 75 k-points): 62 s on 16 vCPUs (AMD EPYC).", "Our DFT code, r²SCAN DFPT permittivity and Born charges with their ground state (8 atoms, 48 k-points): 6.6 min on 4 vCPUs (AMD EPYC 9R45).", "Our DFT code, r²SCAN DFPT Γ-point phonons with their ground state (8 atoms, 48 k-points): 29 min on 4 vCPUs (AMD EPYC 9R45).", "pydefect, finite-size charge corrections, 13 runs: 2 to 4 s each on 4 vCPUs (AMD EPYC), summing to 32 s.", "Its runs, timed or not, include those on the perfect crystal, and the semilocal search for the defect's structures."]}}